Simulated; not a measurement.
{"formula": "K3GeO3(NH2)", "space_group": "P-1", "property": "spin–orbit splittings at the band edges", "method": {"name": "r²SCAN with spin–orbit coupling", "program": "dft", "known_error": "In our tests on 11 semiconductors with no atom heavier than tellurium, r²SCAN's split-off energies were typically 5% under the measured ones (in Carrier and Wei, arXiv:cond-mat/0403409), while its gaps are usually too narrow, and its spin splittings have had only one test against measurement (Sakano et al., arXiv:1205.3005)."}, "notes": ["The bands, and so the gap, were made self-consistent with spin–orbit coupling, with no atom moved.", "The crystal has an inversion, which with time reversal keeps every level twofold, so no band's spins are split.", "Coordinates of k are in the reciprocal axes of the conventional cell.", "The remaining notes are on the crystal's structure and ground state.", "The gap in r²SCAN is typically 20 to 30% too narrow, by our tests."], "structure": {"cell": {"a": 6.36, "b": 6.663, "c": 7.18, "alpha": 96.88, "beta": 102.04, "gamma": 91.74}, "sites": [["K", "2i", 0.1522, 0.1969, 0.4831], ["K", "2i", 0.2176, 0.5216, 0.8702], ["K", "2i", 0.2638, 0.0889, 0.0285], ["Ge", "2i", 0.2904, 0.7039, 0.3076], ["O", "2i", 0.0676, 0.8477, 0.2386], ["O", "2i", 0.2237, 0.4442, 0.2418], ["O", "2i", 0.4951, 0.2192, 0.7925], ["N", "2i", 0.356, 0.7486, 0.5821], ["H", "2i", 0.4019, 0.8976, 0.6318], ["H", "2i", 0.4866, 0.6686, 0.6344]], "relaxed_in": "r²SCAN", "starting_structure": "a calculated one from the Materials Project"}, "values": {"r²SCAN_gap_without_the_coupling_eV": 3.97, "r²SCAN_gap_with_the_coupling_eV": 3.97, "valence_top_at": "zone-boundary point k = (0.5, 0.5, −0.5)", "conduction_bottom_at": "Γ", "valence_spin_splitting_meV": 0, "valence_spin_splitting_coefficient_α_eV_Å": 0, "conduction_spin_splitting_meV": 0, "conduction_spin_splitting_coefficient_α_eV_Å": 0}, "ground_state": {"method": "r²SCAN", "program": "dft", "energy_above_hull_meV_per_atom": 0, "magnetic_order": "none"}, "notes_on_the_results": {"notes": ["Without the coupling, neither edge is a threefold level that lies clear of the other bands, so no split-off energy is given."]}, "run_times": {"this_property": ["r²SCAN+SOC single point with band energies (20 atoms, 36 k-points, with a search for the band edges over many further k-points): 17 s on 16 vCPUs (AMD EPYC)."]}}